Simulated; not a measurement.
{"formula": "Cs2NaYbI6", "space_group": "Fm-3m", "property": "relaxed structure and formation energy", "method": {"name": "r²SCAN+rVV10", "program": "dft", "known_error": "On compounds with a large volume per atom in our tests, it missed measured formation enthalpies by 0.06 eV per atom and volumes by 1.7% on average. Its competing phases and elements may have used any of our builds. Put on one zero, their energies agreed within 0.13 meV per atom in nine of ten, but about one magnetic run in fifty ended in another state."}, "notes": ["A learned potential took the relaxation's first steps, and DFT finished it. No distortion of lower symmetry was looked for, except any that an order of spins or orbitals brings, so the crystal may be unstable against one.", "The values with spin–orbit coupling rest on a further run, with no atom moved and the spins started along c. All the others leave it out.", "The hull is built from a list of measured and predicted phases of these elements, in the same method. Most of those were relaxed by a learned potential and then loosely by DFT, which in a few left the potential's cell as it was.", "The states at the Fermi level are averaged over about 0.1 eV.", "The formation energy is relative to bcc Cs, bcc Na, fcc Yb and solid I₂.", "Our list of phases has no other structure of this formula, so none was compared.", "r²SCAN binds trivalent Yb too weakly, by about 0.6 eV for each Yb atom beyond its usual error, and divalent YbCl₂ by 0.4, in our tests against measurement. It also puts Yb's filled 4f levels too high, which narrows the gap of a compound of divalent Yb or closes it.", "r²SCAN+rVV10 can give a metal moments that are too large, or that the real one lacks, and can choose the wrong order."], "caution": "Some of these results are doubtful; see the notes after them.", "structure": {"cell": {"a": 12.057}, "sites": [["Cs", "8c", 0.25, 0.25, 0.25], ["Na", "4a", 0, 0, 0], ["Yb", "4b", 0.5, 0.5, 0.5], ["I", "24e", 0.2532, 0, 0]], "relaxed_in": "r²SCAN+rVV10", "before_relaxation": {"source": "a guess, made by putting other elements into another crystal's structure, and relaxing or resizing it with learned potentials", "space_group": "Fm-3m", "cell": {"a": 12.365}, "sites": [["Cs", "8c", 0.25, 0.25, 0.25], ["Na", "4a", 0, 0, 0], ["Yb", "4b", 0.5, 0.5, 0.5], ["I", "24e", 0.2555, 0, 0]]}}, "values": {"formation_energy_eV_per_atom": -1.59, "energy_above_hull_meV_per_atom": 15, "cohesive_energy_eV_per_atom": 2.95, "band_gap_eV": 0.0, "states_at_fermi_level_per_eV_per_atom": 0.63, "unenhanced_sommerfeld_coefficient_mJ_per_K2_per_mol_of_atoms": 1.48, "density_g_per_cm3": 4.64, "volume_Å3_per_atom": 43.81, "magnetic_order": "ferromagnetic", "kind_of_order_is_decided_in_this_method": false, "net_moment_μB_per_formula_unit": 0.96, "formation_energy_with_spin_orbit_eV_per_atom": -1.585, "band_gap_with_spin_orbit_eV": 0.0, "states_at_fermi_level_with_spin_orbit_per_eV_per_atom": 0.65, "dimensions_of_bonding": 3, "is_polar": false, "nearest_neighbours_Å": {"Yb–I": 2.98, "Na–I": 3.05, "Cs–I": 4.26}, "neighbours": {"Cs": "12 I at 4.26 Å [CsI₁₂ cuboctahedron]", "Na": "6 I at 3.05 Å [NaI₆ octahedron]", "Yb": "6 I at 2.98 Å [YbI₆ octahedron]", "I": "1 Yb at 2.98 Å, 1 Na at 3.05 Å and 4 Cs at 4.26 Å"}, "lowest_mixture_of_other_formulas": [{"formula": "Cs3YbI6", "space_group": "P4_2/m", "share_of_atoms": 0.625, "formation_energy_eV_per_atom": -1.677, "structure_is_by_analogy": true}, {"formula": "NaI", "space_group": "Fm-3m", "share_of_atoms": 0.175, "formation_energy_eV_per_atom": -1.472, "structure_is_from": "the Materials Project"}, {"formula": "NaYb3I8", "space_group": "R-3m", "share_of_atoms": 0.15, "formation_energy_eV_per_atom": -1.675, "structure_is_by_analogy": true}, {"formula": "CsI3", "space_group": "Pnma", "share_of_atoms": 0.05, "formation_energy_eV_per_atom": -0.954, "structure_is_from": "the Materials Project"}], "energy_above_that_mixture_meV_per_atom": 15}, "notes_on_the_results": {"notes": ["Through its 6 I, Na shares corners with 6 Yb. Through its 6 I, Yb shares corners with 6 Na. That count leaves out Cs.", "The relaxed crystal is itself among the listed phases, one built by analogy with a form of Cs₂NaYI₆.", "The magnetic order is undecided, since the lowest states are too close to rank with confidence. The spins lie 8.5 Å or more apart and hardly couple, so they would be paramagnetic at all but the lowest temperatures.", "A distortion to a lower symmetry strains the crystal by up to 1.2%, which is averaged out in the structure that is given.", "With an open 4f shell on Yb, the crystal may really have a gap: in our tests r²SCAN left none in NaYbS₂, to which HSE06 gave 2.2 eV."]}, "run_times": {"relaxation_and_ground_state": ["The learned potential PET-MAD, first guess at the structure, which DFT may not use (10 atoms): 15 s on 4 vCPUs (Intel Xeon).", "r²SCAN+rVV10 single point, 6 runs (10 atoms): from 49 s (4×4×4 k-mesh, light settings) to 1.9 min (3×3×3 k-mesh, spin-polarised) on 4 vCPUs (Intel Xeon), summing to 8.4 min.", "r²SCAN+rVV10 single point, 2 runs (20 atoms, 32 k-points, spin-polarised, light settings): 56 to 58 s each on 16 vCPUs (Intel Xeon).", "r²SCAN+rVV10 relaxation, 3 runs (spin-polarised): from 94 s (10 atoms, 6×6×6 k-mesh, 3 steps) to 6.5 min (20 atoms, 96 k-points, 3 steps) on 16 vCPUs (Intel Xeon), summing to 12 min.", "r²SCAN+rVV10 single point, 2 runs (10 atoms, 4×4×4 k-mesh, spin-polarised, light settings): 23 to 27 s each on 4 vCPUs (Intel Xeon).", "r²SCAN+rVV10 single point, 3 runs (20 atoms, spin-polarised): from 10 s (32 k-points, light settings) to 32 s (108 k-points) on 16 vCPUs, summing to 69 s.", "r²SCAN+rVV10 relaxation, 2 runs (10 atoms, spin-polarised): 19 s (108 k-points, 5 steps) and 29 s (6×6×6 k-mesh, 2 steps) on 16 vCPUs (Intel Xeon).", "r²SCAN+rVV10 single point with band energies, 2 runs (10 atoms, 6×6×6 k-mesh, spin-polarised): 19 s (bands at 3 k-points) and 35 s (bands at 65 k-points) on 16 vCPUs (Intel Xeon).", "r²SCAN+rVV10 single point with density of states (10 atoms, 50 k-points, 400-point k-mesh for the density of states, spin-polarised): 13 s on 16 vCPUs (AMD EPYC).", "r²SCAN+rVV10+SOC single point with density of states (10 atoms, 50 k-points, 400-point k-mesh for the density of states): 3.9 min on 16 vCPUs (Intel Xeon).", "Together these used 6.1 vCPU-hours."]}}